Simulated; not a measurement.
{"formula": "Ca3Ni2Zn9", "space_group": "Immm", "property": "plasma frequency and Fermi velocity", "method": {"name": "r²SCAN", "program": "The DFT code and BoltzTraP2 26.3.1", "known_error": "In our tests on 28 metals, its plasma frequencies missed the measured ones by 13% in the median and were mostly too high, most of all in the magnets Fe and FeSn, at 1.7 and 2.6 times the measured."}, "notes": ["BoltzTraP2 interpolated the bands from 2576 irreducible k-points. The sums over the Fermi surface are at 300 K, without spin–orbit coupling. The plasma frequency is Drude's, unscreened. All electrons are taken to have one mean free path λ, which isn't calculated. Correlations that make electrons heavier are left out."], "values": {"plasma_frequency_eV": 4.35, "rms_fermi_velocity_1e5_m_per_s": 5.31, "resistivity_times_mean_free_path_1e-16_ohm_m2": 14.9, "lowest_plasma_frequency_eV": 3.65, "highest_plasma_frequency_eV": 5.11, "resistivity_times_mean_free_path_along_best_axis_1e-16_ohm_m2": 11.0, "resistivity_times_mean_free_path_along_worst_axis_1e-16_ohm_m2": 19.6}, "structure": {"cell": {"a": 4.241, "b": 9.131, "c": 12.499}, "sites": [["Ca", "2a", 0, 0, 0], ["Ca", "4i", 0, 0, 0.3065], ["Ni", "4h", 0, 0.1927, 0.5], ["Zn", "2d", 0.5, 0, 0.5], ["Zn", "8l", 0, 0.2812, 0.1161], ["Zn", "8l", 0, 0.3514, 0.3371]], "relaxed_in": "r²SCAN", "starting_structure": "a calculated one from the Alexandria database"}, "ground_state": {"method": "r²SCAN", "program": "dft", "energy_above_hull_meV_per_atom": 50, "magnetic_order": "none"}, "notes_on_the_results": {"notes": ["The plasma frequency is 5.11 eV along a, 4.16 along c and 3.65 along b, with a root mean square of 4.35. On their own k-mesh, these sums have 0.44 states per eV and atom at the Fermi level.", "The resistivity times λ is 11.0 × 10⁻¹⁶ Ω m² along a, 16.9 along c and 19.6 along b, with a harmonic mean of 14.9."]}, "run_times": {"this_property": ["r²SCAN single point with band energies, 10 runs (14 atoms, 288 k-points): from 11 s (bands at 64 k-points) to 70 s (bands at 1,288 k-points) on 16 vCPUs (AMD EPYC), summing to 6.2 min.", "BoltzTraP2, band interpolation and Boltzmann transport, 5 runs (14 atoms, 8 bands): from 6 s (64 irreducible k-points) to 49 s (2,576 irreducible k-points) on 4 vCPUs (AMD EPYC), summing to 85 s.", "Together these used 1.7 vCPU-hours."]}}